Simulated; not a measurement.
{"formula": "Mg16Al13", "space_group": "R3m", "property": "orbital make-up of the electronic states", "method": {"name": "r²SCAN, with Löwdin's projections of the states", "program": "our DFT code", "known_error": "In our tests on 61 crystals, our DFT code and VASP agreed within 0.05 eV on a centre and 1 point on a share nine times in ten, but another choice of orbitals often changes a share by 10 to 60% of itself, and typically moves a centre by 0.1 eV, or by 0.3 for an early metal's d and 0.7 for a metal's p."}, "notes": ["Our DFT code projects the states on free atoms' orbitals, made orthogonal by Löwdin's method, and our own script averages over energy, so counts and shares are approximate.", "A shell's centre is the mean energy of the middle 80% of its filled states, over all its element's atoms, and its marks are the means around their 10% and 90% points. Its count includes its share of the bonds, so a formally empty shell has one too.", "Energies are from the Fermi level, and states are counted down to −17 eV. A shell may have gaps between its marks, so its centre is a mean and needn't be a level. Weight in a distant band can pull a mark far out, and the centre too.", "Densities of states are of both spins, and are converged to about 5%, except beside narrow peaks and in dips. Those at the Fermi level are averaged over about 0.1 eV, so beside a steep edge they take in its tail."], "caution": "Some of these results are doubtful; see the notes after them.", "structure": {"cell": {"a": 14.668, "c": 9.147}, "sites": [["Mg", "3a", 0, 0, 0], ["Mg", "9b", 0.1001, 0.8999, 0.4964], ["Mg", "9b", 0.1163, 0.8837, 0.8881], ["Mg", "9b", 0.2011, 0.7989, 0.1176], ["Mg", "18c", 0.0396, 0.3603, 0.3636], ["Al", "3a", 0, 0, 0.3168], ["Al", "9b", 0.209, 0.791, 0.6086], ["Al", "9b", 0.2707, 0.7293, 0.3722], ["Al", "18c", 0.0009, 0.1839, 0.1857]], "relaxed_in": "r²SCAN", "starting_structure": "a calculated one from the Alexandria database"}, "values": {"filled_shells": {"Al 3p": {"electrons_per_atom": 2.9, "centre_eV": -3.32, "lower_mark_eV": -6.8, "upper_mark_eV": -0.9}}, "states_at_the_fermi_level_per_eV_per_atom": 0.33, "mean_states_per_eV_per_atom_in_ranges_from_the_fermi_level": {"−1.5 to 0 eV": 0.34, "−0.3 to 0 eV": 0.3, "0 to 0.3 eV": 0.38, "0 to 1.5 eV": 0.42}, "shares_at_the_fermi_level_percent": {"Al 3p": 41, "the rest": 59}, "states_at_the_fermi_level_per_eV_per_atom_of_its_element": {"Al 3p": 0.3}}, "ground_state": {"method": "r²SCAN", "program": "our DFT code", "energy_above_hull_meV_per_atom": 12, "magnetic_order": "none"}, "notes_on_the_results": {"notes": ["Within 1.5 eV of the Fermi level the density of states, per eV and atom and averaged over about 0.1 eV, is highest (0.49) at +0.45 eV. Within 1.5 eV of the Fermi level it is lowest (0.26) at −0.75 eV.", "The rest of the states lies in shells that aren't named, such as most elements' outer s, or in no orbital, as between the atoms. At the Fermi level it is so large that the named shells are a poor description. Most metals' empty p shells aren't projected on, so their neighbours' counts and shares take in part of that weight.", "The remaining notes are on the crystal's structure and ground state.", "Another structure of this formula, one from the Materials Project in space group Cm, lies 6 meV per atom below the crystal."]}, "run_times": {"this_property": ["Our DFT code, r²SCAN single point with density of states (29 atoms, 5×5×5 k-mesh, 9×9×9 k-mesh for the density of states): 2.1 min on 16 vCPUs (Intel Xeon)."]}}